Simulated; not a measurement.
{"formula": "Li3AlGeO5", "space_group": "Pna2_1", "property": "infrared spectrum", "method": {"name": "r²SCAN, from the harmonic vibrations at Γ and the Born charges", "program": "dft", "known_error": "In our tests of r²SCAN on 200 measured infrared and Raman lines of 41 crystals, half of the frequencies were within 1.6% and nine in ten within 7%, soft ones worst, but no intensity was compared with a measurement."}, "notes": ["By symmetry, the optical modes are 30A2, seen in Raman spectra alone; and 29A1 + 29B1 + 29B2, seen in both Raman and infrared spectra.", "Only a few kinds of bond are examined in naming a mode's motion, so it may also stretch others.", "The lines are at their harmonic, transverse frequencies. Stability away from Γ wasn't calculated. Intensities are areas, averaged over directions and for a mole of the formula as it's written. A relative one has the largest as 100, and is null where symmetry forbids the line. Brackets give the direction of the field that is absorbed. Only the main shares of the kinetic energy are given.", "The remaining notes are on the crystal's structure and ground state.", "The gap in r²SCAN is typically 20 to 30% too narrow, by our tests."], "structure": {"cell": {"a": 5.381, "b": 15.744, "c": 4.874}, "sites": [["Li", "4a", 0.1607, 0.0036, 0], ["Li", "4a", 0.1652, 0.1987, 0.0027], ["Li", "4a", 0.1798, 0.5991, 0.0026], ["Al", "4a", 0.1738, 0.7983, 0.0033], ["Ge", "4a", 0.1604, 0.4029, 0.9987], ["O", "4a", 0.1396, 0.2113, 0.4079], ["O", "4a", 0.1471, 0.6032, 0.4003], ["O", "4a", 0.1831, 0.9928, 0.3965], ["O", "4a", 0.1851, 0.8094, 0.3674], ["O", "4a", 0.1877, 0.3909, 0.3634]], "relaxed_in": "r²SCAN", "starting_structure": "a calculated one from the Materials Project"}, "values": {"infrared_active_lines": 87, "strongest_line_cm-1": 727, "its_intensity_km_per_mol": 494, "total_intensity_km_per_mol": 5307, "highest_polar_longitudinal_frequency_cm-1": 914, "lines": [{"frequency_cm-1": 78, "symmetry": "A1 (∥ c)", "relative_intensity": 0, "raman_active": true, "kinetic_energy": "O 40%, Ge 33%, Al 20%"}, {"frequency_cm-1": 85, "symmetry": "B1 (∥ a)", "relative_intensity": 0, "raman_active": true, "kinetic_energy": "O 37%, Ge 36%, Al 20%"}, {"frequency_cm-1": 90, "symmetry": "B2 (∥ b)", "relative_intensity": 0, "raman_active": true, "kinetic_energy": "Ge 52%, O 37%"}, {"frequency_cm-1": 94, "symmetry": "A2", "relative_intensity": null, "raman_active": true, "kinetic_energy": "Ge 47%, O 37%"}, {"frequency_cm-1": 114, "symmetry": "A2", "relative_intensity": null, "raman_active": true, "kinetic_energy": "Ge 44%, O 37%"}, {"frequency_cm-1": 130, "symmetry": "B1 (∥ a)", "relative_intensity": 0, "raman_active": true, "kinetic_energy": "Ge 54%, O 35%"}, {"frequency_cm-1": 136, "symmetry": "A2", "relative_intensity": null, "raman_active": true, "kinetic_energy": "Ge 64%, O 30%"}, {"frequency_cm-1": 146, "symmetry": "A1 (∥ c)", "relative_intensity": 0, "raman_active": true, "kinetic_energy": "Ge 54%, O 35%"}, {"frequency_cm-1": 147, "symmetry": "B2 (∥ b)", "relative_intensity": 0, "raman_active": true, "kinetic_energy": "Ge 59%, O 28%"}, {"frequency_cm-1": 176, "symmetry": "A1 (∥ c)", "relative_intensity": 0, "raman_active": true, "kinetic_energy": "O 42%, Ge 29%, Al 22%"}, {"frequency_cm-1": 184, "symmetry": "B1 (∥ a)", "relative_intensity": 0, "raman_active": true, "kinetic_energy": "O 45%, Al 34%, Ge 16%"}, {"frequency_cm-1": 190, "symmetry": "A2", "relative_intensity": null, "raman_active": true, "kinetic_energy": "O 52%, Al 24%, Ge 16%"}, {"frequency_cm-1": 214, "symmetry": "A1 (∥ c)", "relative_intensity": 0, "raman_active": true, "kinetic_energy": "O 67%, Li 15%"}, {"frequency_cm-1": 224, "symmetry": "B2 (∥ b)", "relative_intensity": 0, "raman_active": true, "kinetic_energy": "O 50%, Al 29%, Ge 18%"}, {"frequency_cm-1": 228, "symmetry": "A1 (∥ c)", "relative_intensity": 0, "raman_active": true, "kinetic_energy": "O 57%, Li 19%, Al 18%"}, {"frequency_cm-1": 235, "symmetry": "B2 (∥ b)", "relative_intensity": 1, "raman_active": true, "kinetic_energy": "O 82%"}, {"frequency_cm-1": 238, "symmetry": "A2", "relative_intensity": null, "raman_active": true, "kinetic_energy": "O 79%, Li 19%"}, {"frequency_cm-1": 242, "symmetry": "B1 (∥ a)", "relative_intensity": 1, "raman_active": true, "kinetic_energy": "O 76%"}, {"frequency_cm-1": 246, "symmetry": "B1 (∥ a)", "relative_intensity": 0, "raman_active": true, "kinetic_energy": "O 77%, Li 17%"}, {"frequency_cm-1": 257, "symmetry": "A2", "relative_intensity": null, "raman_active": true, "kinetic_energy": "O 90%"}, {"frequency_cm-1": 262, "symmetry": "B1 (∥ a)", "relative_intensity": 0, "raman_active": true, "kinetic_energy": "O 47%, Ge 29%"}, {"frequency_cm-1": 268, "symmetry": "A1 (∥ c)", "relative_intensity": 0, "raman_active": true, "kinetic_energy": "O 89%"}, {"frequency_cm-1": 275, "symmetry": "B2 (∥ b)", "relative_intensity": 2, "raman_active": true, "kinetic_energy": "O 79%"}, {"frequency_cm-1": 281, "symmetry": "A2", "relative_intensity": null, "raman_active": true, "kinetic_energy": "O 44%, Li 25%, Al 18%"}, {"frequency_cm-1": 281, "symmetry": "B1 (∥ a)", "relative_intensity": 0, "raman_active": true, "kinetic_energy": "O 46%, Li 31%, Ge 17%"}, {"frequency_cm-1": 293, "symmetry": "A2", "relative_intensity": null, "raman_active": true, "kinetic_energy": "Li 43%, O 38%"}, {"frequency_cm-1": 303, "symmetry": "A1 (∥ c)", "relative_intensity": 5, "raman_active": true, "kinetic_energy": "O 53%, Ge 24%, Li 17%"}, {"frequency_cm-1": 306, "symmetry": "B1 (∥ a)", "relative_intensity": 0, "raman_active": true, "kinetic_energy": "O 50%, Li 23%"}, {"frequency_cm-1": 307, "symmetry": "B2 (∥ b)", "relative_intensity": 4, "raman_active": true, "kinetic_energy": "O 56%, Li 23%, Ge 20%"}, {"frequency_cm-1": 311, "symmetry": "A1 (∥ c)", "relative_intensity": 0, "raman_active": true, "kinetic_energy": "O 38%, Li 37%"}, {"frequency_cm-1": 319, "symmetry": "B2 (∥ b)", "relative_intensity": 1, "raman_active": true, "kinetic_energy": "O 53%, Li 32%"}, {"frequency_cm-1": 324, "symmetry": "B1 (∥ a)", "relative_intensity": 1, "raman_active": true, "kinetic_energy": "O 68%, Li 22%"}, {"frequency_cm-1": 325, "symmetry": "B2 (∥ b)", "relative_intensity": 0, "raman_active": true, "kinetic_energy": "O 55%, Li 29%"}, {"frequency_cm-1": 327, "symmetry": "A2", "relative_intensity": null, "raman_active": true, "kinetic_energy": "O 59%, Li 38%"}, {"frequency_cm-1": 328, "symmetry": "A1 (∥ c)", "relative_intensity": 0, "raman_active": true, "kinetic_energy": "Li 43%, O 36%"}, {"frequency_cm-1": 336, "symmetry": "A1 (∥ c)", "relative_intensity": 2, "raman_active": true, "kinetic_energy": "O 67%, Li 28%"}, {"frequency_cm-1": 343, "symmetry": "A2", "relative_intensity": null, "raman_active": true, "kinetic_energy": "O 60%, Li 37%"}, {"frequency_cm-1": 346, "symmetry": "B2 (∥ b)", "relative_intensity": 3, "raman_active": true, "kinetic_energy": "O 54%, Al 22%, Li 19%"}, {"frequency_cm-1": 357, "symmetry": "B2 (∥ b)", "relative_intensity": 0, "raman_active": true, "kinetic_energy": "Li 56%, O 40%"}, {"frequency_cm-1": 359, "symmetry": "B1 (∥ a)", "relative_intensity": 40, "raman_active": true, "kinetic_energy": "Li 79%, O 20%"}, {"frequency_cm-1": 360, "symmetry": "A1 (∥ c)", "relative_intensity": 9, "raman_active": true, "kinetic_energy": "O 47%, Li 46%"}, {"frequency_cm-1": 360, "symmetry": "A2", "relative_intensity": null, "raman_active": true, "kinetic_energy": "O 64%, Li 30%"}, {"frequency_cm-1": 362, "symmetry": "B2 (∥ b)", "relative_intensity": 2, "raman_active": true, "kinetic_energy": "O 52%, Li 27%, Al 17%"}, {"frequency_cm-1": 372, "symmetry": "A1 (∥ c)", "relative_intensity": 28, "raman_active": true, "kinetic_energy": "Li 47%, O 46%"}, {"frequency_cm-1": 376, "symmetry": "A2", "relative_intensity": null, "raman_active": true, "kinetic_energy": "O 39%, Al 24%, Li 19%"}, {"frequency_cm-1": 378, "symmetry": "B1 (∥ a)", "relative_intensity": 0, "raman_active": true, "kinetic_energy": "O 68%, Li 24%"}, {"frequency_cm-1": 379, "symmetry": "B1 (∥ a)", "relative_intensity": 2, "raman_active": true, "kinetic_energy": "O 48%, Li 36%"}, {"frequency_cm-1": 387, "symmetry": "B2 (∥ b)", "relative_intensity": 4, "raman_active": true, "kinetic_energy": "O 43%, Li 35%"}, {"frequency_cm-1": 388, "symmetry": "A2", "relative_intensity": null, "raman_active": true, "kinetic_energy": "Li 65%, O 19%"}, {"frequency_cm-1": 392, "symmetry": "B2 (∥ b)", "relative_intensity": 4, "raman_active": true, "kinetic_energy": "Li 68%, O 29%"}, {"frequency_cm-1": 393, "symmetry": "A1 (∥ c)", "relative_intensity": 39, "raman_active": true, "kinetic_energy": "Li 74%, O 21%"}, {"frequency_cm-1": 394, "symmetry": "B1 (∥ a)", "relative_intensity": 2, "raman_active": true, "kinetic_energy": "Li 56%, O 35%"}, {"frequency_cm-1": 394, "symmetry": "B2 (∥ b)", "relative_intensity": 33, "raman_active": true, "kinetic_energy": "Li 52%, O 46%"}, {"frequency_cm-1": 396, "symmetry": "A1 (∥ c)", "relative_intensity": 68, "raman_active": true, "kinetic_energy": "Li 52%, O 32%"}, {"frequency_cm-1": 399, "symmetry": "B1 (∥ a)", "relative_intensity": 24, "raman_active": true, "kinetic_energy": "Li 71%, O 28%"}, {"frequency_cm-1": 403, "symmetry": "A2", "relative_intensity": null, "raman_active": true, "kinetic_energy": "Li 62%, O 32%"}, {"frequency_cm-1": 404, "symmetry": "A1 (∥ c)", "relative_intensity": 0, "raman_active": true, "kinetic_energy": "Li 57%, O 40%"}, {"frequency_cm-1": 408, "symmetry": "A2", "relative_intensity": null, "raman_active": true, "kinetic_energy": "Li 51%, O 48%"}, {"frequency_cm-1": 416, "symmetry": "B1 (∥ a)", "relative_intensity": 21, "raman_active": true, "kinetic_energy": "O 54%, Li 31%"}, {"frequency_cm-1": 422, "symmetry": "A1 (∥ c)", "relative_intensity": 3, "raman_active": true, "kinetic_energy": "Li 66%, O 26%"}, {"frequency_cm-1": 428, "symmetry": "B2 (∥ b)", "relative_intensity": 25, "raman_active": true, "kinetic_energy": "Li 81%, O 16%"}, {"frequency_cm-1": 429, "symmetry": "B1 (∥ a)", "relative_intensity": 0, "raman_active": true, "kinetic_energy": "Li 67%, O 20%"}, {"frequency_cm-1": 431, "symmetry": "A2", "relative_intensity": null, "raman_active": true, "kinetic_energy": "Li 63%, O 24%"}, {"frequency_cm-1": 441, "symmetry": "A2", "relative_intensity": null, "raman_active": true, "kinetic_energy": "Li 65%, O 17%"}, {"frequency_cm-1": 443, "symmetry": "A1 (∥ c)", "relative_intensity": 23, "raman_active": true, "kinetic_energy": "Li 69%, O 26%"}, {"frequency_cm-1": 447, "symmetry": "B2 (∥ b)", "relative_intensity": 0, "raman_active": true, "kinetic_energy": "Li 81%"}, {"frequency_cm-1": 448, "symmetry": "A2", "relative_intensity": null, "raman_active": true, "kinetic_energy": "O 53%, Li 38%"}, {"frequency_cm-1": 453, "symmetry": "A2", "relative_intensity": null, "raman_active": true, "kinetic_energy": "Li 73%, O 23%"}, {"frequency_cm-1": 460, "symmetry": "B2 (∥ b)", "relative_intensity": 11, "raman_active": true, "kinetic_energy": "O 70%, Li 16%"}, {"frequency_cm-1": 461, "symmetry": "B1 (∥ a)", "relative_intensity": 8, "raman_active": true, "kinetic_energy": "Li 63%, O 30%"}, {"frequency_cm-1": 463, "symmetry": "A1 (∥ c)", "relative_intensity": 2, "raman_active": true, "kinetic_energy": "Li 55%, O 41%"}, {"frequency_cm-1": 477, "symmetry": "B2 (∥ b)", "relative_intensity": 2, "raman_active": true, "kinetic_energy": "Li 84%"}, {"frequency_cm-1": 482, "symmetry": "B1 (∥ a)", "relative_intensity": 0, "raman_active": true, "kinetic_energy": "Li 72%, O 25%"}, {"frequency_cm-1": 493, "symmetry": "B1 (∥ a)", "relative_intensity": 8, "raman_active": true, "kinetic_energy": "O 51%, Li 45%"}, {"frequency_cm-1": 500, "symmetry": "A2", "relative_intensity": null, "raman_active": true, "kinetic_energy": "Li 82%, O 17%"}, {"frequency_cm-1": 501, "symmetry": "A1 (∥ c)", "relative_intensity": 3, "raman_active": true, "kinetic_energy": "Li 71%, O 27%"}, {"frequency_cm-1": 505, "symmetry": "A1 (∥ c)", "relative_intensity": 23, "raman_active": true, "kinetic_energy": "O 65%, Li 23%"}, {"frequency_cm-1": 512, "symmetry": "B2 (∥ b)", "relative_intensity": 22, "raman_active": true, "kinetic_energy": "Li 73%, O 23%"}, {"frequency_cm-1": 513, "symmetry": "B2 (∥ b)", "relative_intensity": 40, "raman_active": true, "kinetic_energy": "Li 65%, O 24%"}, {"frequency_cm-1": 514, "symmetry": "B1 (∥ a)", "relative_intensity": 56, "raman_active": true, "kinetic_energy": "Li 80%, O 17%"}, {"frequency_cm-1": 524, "symmetry": "A2", "relative_intensity": null, "raman_active": true, "kinetic_energy": "O 57%, Li 26%"}, {"frequency_cm-1": 525, "symmetry": "A1 (∥ c)", "relative_intensity": 0, "raman_active": true, "kinetic_energy": "Li 75%, O 18%"}, {"frequency_cm-1": 525, "symmetry": "B2 (∥ b)", "relative_intensity": 19, "raman_active": true, "kinetic_energy": "Li 49%, O 39%"}, {"frequency_cm-1": 532, "symmetry": "A2", "relative_intensity": null, "raman_active": true, "kinetic_energy": "Li 55%, O 36%"}, {"frequency_cm-1": 535, "symmetry": "B1 (∥ a)", "relative_intensity": 3, "raman_active": true, "kinetic_energy": "Li 59%, O 30%"}, {"frequency_cm-1": 537, "symmetry": "B2 (∥ b)", "relative_intensity": 0, "raman_active": true, "kinetic_energy": "O 43%, Li 42%"}, {"frequency_cm-1": 546, "symmetry": "A2", "relative_intensity": null, "raman_active": true, "kinetic_energy": "Li 60%, O 29%"}, {"frequency_cm-1": 546, "symmetry": "A1 (∥ c)", "relative_intensity": 3, "raman_active": true, "kinetic_energy": "Li 57%, O 32%"}, {"frequency_cm-1": 562, "symmetry": "B1 (∥ a)", "relative_intensity": 2, "raman_active": true, "kinetic_energy": "Li 50%, O 41%"}, {"frequency_cm-1": 608, "symmetry": "A1 (∥ c)", "relative_intensity": 45, "raman_active": true, "kinetic_energy": "Al 48%, O 48%"}, {"frequency_cm-1": 609, "symmetry": "B1 (∥ a)", "relative_intensity": 3, "raman_active": true, "kinetic_energy": "O 48%, Al 47%"}, {"frequency_cm-1": 616, "symmetry": "B2 (∥ b)", "relative_intensity": 30, "raman_active": true, "kinetic_energy": "O 62%, Al 26%"}, {"frequency_cm-1": 634, "symmetry": "B1 (∥ a)", "relative_intensity": 8, "raman_active": true, "kinetic_energy": "O 68%, Al 16%"}, {"frequency_cm-1": 636, "symmetry": "A1 (∥ c)", "relative_intensity": 0, "raman_active": true, "kinetic_energy": "O 68%, Al 16%"}, {"frequency_cm-1": 638, "symmetry": "A2", "relative_intensity": null, "raman_active": true, "kinetic_energy": "O 59%, Al 27%"}, {"frequency_cm-1": 681, "symmetry": "B2 (∥ b)", "relative_intensity": 23, "raman_active": true, "kinetic_energy": "Al 61%, O 36%", "motion": "stretches Al–O"}, {"frequency_cm-1": 690, "symmetry": "A2", "relative_intensity": null, "raman_active": true, "kinetic_energy": "Al 50%, O 48%", "motion": "stretches Al–O"}, {"frequency_cm-1": 726, "symmetry": "B2 (∥ b)", "relative_intensity": 18, "raman_active": true, "kinetic_energy": "O 82%", "motion": "stretches Al–O and Ge–O"}, {"frequency_cm-1": 727, "symmetry": "A1 (∥ c)", "relative_intensity": 100, "raman_active": true, "kinetic_energy": "O 82%", "motion": "stretches Al–O and Ge–O"}, {"frequency_cm-1": 728, "symmetry": "B1 (∥ a)", "relative_intensity": 3, "raman_active": true, "kinetic_energy": "O 82%", "motion": "stretches Al–O and Ge–O"}, {"frequency_cm-1": 731, "symmetry": "A2", "relative_intensity": null, "raman_active": true, "kinetic_energy": "O 80%, Al 15%", "motion": "stretches Al–O and Ge–O"}, {"frequency_cm-1": 759, "symmetry": "B2 (∥ b)", "relative_intensity": 61, "raman_active": true, "kinetic_energy": "O 82%", "motion": "stretches Ge–O and Al–O"}, {"frequency_cm-1": 778, "symmetry": "A1 (∥ c)", "relative_intensity": 18, "raman_active": true, "kinetic_energy": "O 83%", "motion": "stretches Ge–O"}, {"frequency_cm-1": 780, "symmetry": "B1 (∥ a)", "relative_intensity": 52, "raman_active": true, "kinetic_energy": "O 81%", "motion": "stretches Ge–O"}, {"frequency_cm-1": 783, "symmetry": "A2", "relative_intensity": null, "raman_active": true, "kinetic_energy": "O 84%", "motion": "stretches Ge–O"}, {"frequency_cm-1": 791, "symmetry": "B2 (∥ b)", "relative_intensity": 3, "raman_active": true, "kinetic_energy": "O 96%"}, {"frequency_cm-1": 791, "symmetry": "A2", "relative_intensity": null, "raman_active": true, "kinetic_energy": "O 94%", "motion": "stretches Ge–O and Al–O"}, {"frequency_cm-1": 802, "symmetry": "B1 (∥ a)", "relative_intensity": 57, "raman_active": true, "kinetic_energy": "O 79%, Al 19%", "motion": "stretches Al–O"}, {"frequency_cm-1": 802, "symmetry": "A1 (∥ c)", "relative_intensity": 2, "raman_active": true, "kinetic_energy": "O 76%", "motion": "stretches Ge–O and Al–O"}, {"frequency_cm-1": 802, "symmetry": "A1 (∥ c)", "relative_intensity": 0, "raman_active": true, "kinetic_energy": "O 83%", "motion": "stretches Al–O and Ge–O"}, {"frequency_cm-1": 803, "symmetry": "A2", "relative_intensity": null, "raman_active": true, "kinetic_energy": "O 85%", "motion": "stretches Ge–O"}, {"frequency_cm-1": 803, "symmetry": "B2 (∥ b)", "relative_intensity": 35, "raman_active": true, "kinetic_energy": "O 80%, Ge 17%", "motion": "stretches Ge–O"}, {"frequency_cm-1": 810, "symmetry": "B1 (∥ a)", "relative_intensity": 48, "raman_active": true, "kinetic_energy": "O 80%, Al 19%", "motion": "stretches Al–O"}, {"frequency_cm-1": 818, "symmetry": "A1 (∥ c)", "relative_intensity": 3, "raman_active": true, "kinetic_energy": "O 76%, Al 17%", "motion": "stretches Al–O and Ge–O"}, {"frequency_cm-1": 847, "symmetry": "B2 (∥ b)", "relative_intensity": 2, "raman_active": true, "kinetic_energy": "O 76%, Al 15%", "motion": "stretches Al–O and Ge–O"}, {"frequency_cm-1": 860, "symmetry": "B1 (∥ a)", "relative_intensity": 4, "raman_active": true, "kinetic_energy": "O 75%, Ge 16%", "motion": "stretches Ge–O"}, {"frequency_cm-1": 877, "symmetry": "A2", "relative_intensity": null, "raman_active": true, "kinetic_energy": "O 66%, Al 28%", "motion": "stretches Al–O"}]}, "ground_state": {"method": "r²SCAN", "program": "dft", "energy_above_hull_meV_per_atom": 0, "magnetic_order": "none"}, "notes_on_the_results": {"notes": ["The Born charges, as means over directions and each element's atoms, are 1.02 for Li, 2.60 for Al, 2.97 for Ge and −1.73 for O. A line's dipole needn't follow from the mean Born charges, since their principal values run from −2.50 to −1.28 for O."]}, "run_times": {"this_property": ["r²SCAN DFPT Γ-point phonons, permittivity and Born charges with their ground state (40 atoms, 24 k-points, further k-points of its own for the field's response): 76 s on 16 vCPUs (AMD EPYC)."]}}